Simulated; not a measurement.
{"formula": "CoPt5Sb", "space_group": "P4/mmm", "property": "relaxed structure and formation energy", "method": {"name": "r²SCAN", "program": "our DFT code", "known_error": "On magnetic metals in our tests, it missed measured formation enthalpies by 0.08 eV per atom and volumes by 2% on average. Its competing phases and elements may have used any of our builds. Put on one zero, their energies agreed within 0.13 meV per atom in nine of ten, but about one magnetic run in fifty ended in another state."}, "notes": ["A learned potential took the relaxation's first steps, and DFT finished it. No distortion of lower symmetry was looked for, except any that an order of spins or orbitals brings, so the crystal may be unstable against one.", "The values with spin–orbit coupling rest on a further run, with no atom moved and the spins started along c. All the others leave it out. In our tests on six compounds, our DFT code and VASP differed by 0.01 eV per atom on average in the coupling's effect on the formation energy.", "The hull is built from a list of measured and predicted phases of these elements, in the same method. Most of those were relaxed by a learned potential and then loosely by DFT, which in a few left the potential's cell as it was.", "In our tests the cohesive energies of 22 transition metals missed by 0.4 eV per atom on average, and a compound carries its elements' errors in proportion.", "The states at the Fermi level are averaged over about 0.1 eV.", "A label such as Pt1 counts that element's sites, in the structure's order.", "Our list of phases has no other structure of this formula, so none was compared.", "r²SCAN puts the magnetic metals Cr, Fe and Co too low in energy beside many of their compounds, so one that has been made can seem unstable, most of all where that element is among its competing phases. In our tests, the formation energies of CoSb, Co₂P, Zr₂Co, HfCo₂, FeGe, FeSi and Cr₃Si lay about 0.1 to 0.2 eV per atom above measured ones, but those of Pt's alloys with Cr or Fe (CrPt₃, FePt, FePt₃ and Fe₃Pt) lay about as far below.", "r²SCAN can give a metal moments that are too large, or that the real one lacks, and can choose the wrong order."], "structure": {"cell": {"a": 3.905, "c": 7.613}, "sites": [["Co", "1a", 0, 0, 0], ["Pt", "1c", 0.5, 0.5, 0], ["Pt", "4i", 0, 0.5, 0.2548], ["Sb", "1d", 0.5, 0.5, 0.5]], "relaxed_in": "r²SCAN", "before_relaxation": {"source": "a calculated one from the Alexandria database", "space_group": "P4/mmm", "cell": {"a": 3.919, "c": 7.707}, "sites": [["Co", "1a", 0, 0, 0], ["Pt", "1c", 0.5, 0.5, 0], ["Pt", "4i", 0, 0.5, 0.252], ["Sb", "1d", 0.5, 0.5, 0.5]]}}, "values": {"formation_energy_eV_per_atom": -0.217, "energy_above_hull_meV_per_atom": 4, "cohesive_energy_eV_per_atom": 5.31, "band_gap_eV": 0.0, "states_at_fermi_level_per_eV_per_atom": 0.46, "unenhanced_sommerfeld_coefficient_mJ_per_K2_per_mol_of_atoms": 1.08, "density_g_per_cm3": 16.53, "volume_Å3_per_atom": 16.59, "magnetic_order": "antiferromagnetic", "kind_of_order_is_decided_in_this_method": true, "net_moment_μB_per_formula_unit": 0.0, "formation_energy_with_spin_orbit_eV_per_atom": -0.184, "band_gap_with_spin_orbit_eV": 0.0, "states_at_fermi_level_with_spin_orbit_per_eV_per_atom": 0.47, "dimensions_of_bonding": 3, "is_polar": false, "nearest_neighbours_Å": {"Pt–Sb": 2.7, "Co–Pt": 2.75, "Pt–Pt": 2.75}, "neighbours": {"Co": "12 Pt (8 at 2.75 and 4 at 2.76 Å) [cuboctahedron]", "Pt1": "8 Pt at 2.75 Å and 4 Co at 2.76 Å [cuboctahedron]", "Pt2": "2 Sb at 2.70 Å, 2 Co at 2.75 Å and 6 Pt (2 at 2.75 and 4 at 2.76 Å)", "Sb": "8 Pt at 2.70 Å [distorted cube]"}, "shortest_distances_of_other_pairs_Å": {"Co–Co": 3.91, "Sb–Sb": 3.91}, "lowest_mixture_of_other_formulas": [{"formula": "Pt5Sb2", "space_group": "Cmcm", "share_of_atoms": 0.5, "formation_energy_eV_per_atom": -0.302, "structure_is_by_analogy": true}, {"formula": "CoPt2", "space_group": "I4/mmm", "share_of_atoms": 0.286, "formation_energy_eV_per_atom": -0.152, "structure_is_from": "Alexandria"}, {"formula": "Co2Pt7", "space_group": "Fmmm", "share_of_atoms": 0.214, "formation_energy_eV_per_atom": -0.123, "structure_is_by_analogy": true}], "energy_above_that_mixture_meV_per_atom": 4}, "notes_on_the_results": {"notes": ["The formation energy is relative to ferromagnetic fcc Co (lower in r²SCAN than its usual form), fcc Pt and rhombohedral Sb."]}, "run_times": {"relaxation_and_ground_state": ["The learned potential PET-OMat, first guess at the structure, which DFT may not use (7 atoms): 10 s on 4 vCPUs (AMD EPYC).", "Our DFT code, r²SCAN single point, 10 runs: from 15 s (7 atoms, 72 k-points, spin-polarised) to 63 s (7 atoms, 810 k-points, spin-polarised) on 4 vCPUs, summing to 5.7 min.", "Our DFT code, r²SCAN single point, 3 runs (14 atoms, spin-polarised): from 16 s (192 k-points, light settings) to 30 s (400 k-points) on 16 vCPUs (AMD EPYC), summing to 65 s.", "Our DFT code, r²SCAN relaxation, 2 runs (spin-polarised, 5 steps): 12 s (7 atoms, 384 k-points) and 26 s (14 atoms, 160 k-points) on 16 vCPUs (AMD EPYC).", "Our DFT code, r²SCAN single point with band energies (14 atoms, 400 k-points, bands at 166 k-points, spin-polarised): 46 s on 16 vCPUs (AMD EPYC).", "Our DFT code, r²SCAN single point with density of states (14 atoms, 108 k-points, 864-point k-mesh for the density of states, spin-polarised): 33 s on 16 vCPUs (AMD EPYC).", "Our DFT code, r²SCAN+SOC single point with density of states (14 atoms, 108 k-points, 864-point k-mesh for the density of states): 97 s on 16 vCPUs (AMD EPYC).", "Together these used 98 vCPU-minutes."]}}